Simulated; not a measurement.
{"formula": "Tm3Al2", "space_group": "P4_2/mnm", "property": "surface energy and work function", "of": {"face": "(1 0 0)", "terminations": ["2 Tm, with 2 Al at 0.96 Å beneath it as cut", "2 Al, with Tm at 0.26 Å beneath it as cut"]}, "method": {"name": "r²SCAN on a slab", "program": "our DFT code", "known_error": "In our r²SCAN tests on four faces of Fe and Ni, work functions were 0.25 to 1.0 eV too low, and Fe's mean surface energy matched measurement; other magnets' are untested."}, "notes": ["The slab was started in the crystal's magnetic order, and no other was tried at the face.", "The surface stress is rough: in our test on one face of a metal, it went from 0.8 to 1.9 N/m with the mesh and the thickness.", "The cut breaks 19.8 Tm–Al (3.06 to 3.25 Å), 14.9 Tm–Tm (3.46 to 3.60 Å) and 3.3 Al–Al (2.72 Å) bonds per nm², for the two new faces together.", "The slab's two sides differ, so its energy and stress are their means, and any pair of numbers is in the order of the terminations.", "The slab is bare and stoichiometric. A learned potential (PET-OMat) chose its cut and starting positions, from which r²SCAN relaxed it, with its middle held. A reconstruction may have been missed, and no other thickness was tried.", "The remaining notes are on the crystal's structure and ground state.", "Tm is calculated as trivalent, with its 4f electrons held in the core, so their moment and levels are left out. Its PAW file is pslibrary's, regenerated with an added f projector that was set by agreement with VASP."], "caution": "The crystal's structure or ground state is in some doubt; see the notes after the results.", "values": {"mean_surface_energy_J_per_m2": 1.28, "work_function_eV": [3.28, 3.56], "mean_tensile_surface_stress_averaged_over_directions_N_per_m": 0.8, "outer_atoms_move_out_from_slab_middle_A": [{"Tm": -0.21}, {"Al": -0.17}]}, "structure": {"cell": {"a": 8.08, "c": 7.498}, "sites": [["Tm", "4d", 0, 0.5, 0.25], ["Tm", "4f", 0.1518, 0.1518, 0], ["Tm", "4g", 0.2985, 0.7015, 0], ["Al", "8j", 0.3809, 0.3809, 0.1984]], "relaxed_in": "r²SCAN", "starting_structure": "a calculated one from the Materials Project", "slab": {"atoms": 40, "thickness_A": 16.2, "surface_cell": {"a": 7.5, "b": 8.08, "gamma": 90.0}}}, "ground_state": {"method": "r²SCAN", "program": "our DFT code", "energy_above_hull_meV_per_atom": 11, "magnetic_order_without_4f_moments": "antiferromagnetic"}, "notes_on_the_results": {"notes": ["Another cut of this face gives 1.29 J/m².", "The remaining notes are on the crystal's structure and ground state.", "Only some starts reach its moments, and DFT often gives such a metal moments that the real one lacks, so this one's may not be real. In the real crystal, ordered 4f spins can induce such weak moments, and set their order."]}, "run_times": {"this_property": ["The learned potential PET-OMat, first guess at the structure, which DFT may not use (20 atoms): 8 s on 4 vCPUs (AMD EPYC).", "The learned potential PET-OMat, screening and relaxations of candidate slabs, 4 runs: from 56 s (at most 96 atoms, 1 face) to 2.5 min (at most 96 atoms, 12 faces) on 16 vCPUs (AMD EPYC), summing to 6.3 min.", "Our DFT code, r²SCAN relaxation in a fixed cell, 5 runs (spin-polarised, cell with vacuum): from 6.6 min (40 atoms, 20 k-points, 6 steps) to 24 min (80 atoms, 15 k-points, 6 steps) on 16 vCPUs, summing to 64 min.", "Our DFT code, r²SCAN single point, 9 runs (spin-polarised): from 3.0 min (20 atoms, 441 k-points) to 62 min (80 atoms, 32 k-points, cell with vacuum) on 16 vCPUs, summing to 2.3 h.", "Together these used 55 vCPU-hours.", "These runs were for 5 cuts of its faces together."]}}